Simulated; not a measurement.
{"formula": "Mg7(HAsO4)4(AsO4)2", "space_group": "P-1", "property": "spin–orbit splittings at the band edges", "method": {"name": "r²SCAN with spin–orbit coupling", "program": "dft", "known_error": "In our tests on 11 semiconductors with no atom heavier than tellurium, r²SCAN's split-off energies were typically 5% under the measured ones (in Carrier and Wei, arXiv:cond-mat/0403409), while its gaps are usually too narrow, and its spin splittings have had only one test against measurement (Sakano et al., arXiv:1205.3005)."}, "notes": ["The bands, and so the gap, were made self-consistent with spin–orbit coupling, with no atom moved.", "The crystal has an inversion, which with time reversal keeps every level twofold, so no band's spins are split.", "Coordinates of k are in the reciprocal axes of the conventional cell.", "The remaining notes are on the crystal's structure and ground state.", "The gap in r²SCAN is typically 20 to 30% too narrow, by our tests."], "structure": {"cell": {"a": 6.654, "b": 8.034, "c": 9.745, "alpha": 104.77, "beta": 107.96, "gamma": 101.11}, "sites": [["Mg", "1a", 0, 0, 0], ["Mg", "2i", 0.0557, 0.7096, 0.5146], ["Mg", "2i", 0.2758, 0.8059, 0.2865], ["Mg", "2i", 0.3822, 0.4598, 0.1104], ["H", "2i", 0.174, 0.8759, 0.8033], ["H", "2i", 0.3592, 0.4148, 0.5677], ["As", "2i", 0.0912, 0.5803, 0.8292], ["As", "2i", 0.2292, 0.1544, 0.7802], ["As", "2i", 0.4076, 0.2318, 0.3709], ["O", "2i", 0.0075, 0.185, 0.6604], ["O", "2i", 0.0595, 0.5431, 0.6448], ["O", "2i", 0.1161, 0.8001, 0.9082], ["O", "2i", 0.1323, 0.5465, 0.1591], ["O", "2i", 0.1975, 0.9247, 0.7176], ["O", "2i", 0.2202, 0.192, 0.9566], ["O", "2i", 0.2516, 0.0352, 0.233], ["O", "2i", 0.2586, 0.2988, 0.4833], ["O", "2i", 0.3193, 0.5286, 0.916], ["O", "2i", 0.3689, 0.7889, 0.5027], ["O", "2i", 0.4673, 0.2517, 0.77], ["O", "2i", 0.4723, 0.3976, 0.305]], "relaxed_in": "r²SCAN", "starting_structure": "a measured one from the Crystallography Open Database"}, "values": {"r²SCAN_gap_without_the_coupling_eV": 4.39, "r²SCAN_gap_with_the_coupling_eV": 4.39, "valence_top_at": "zone-boundary point k = (0.5, 0, −0.5)", "conduction_bottom_at": "Γ", "valence_spin_splitting_meV": 0, "valence_spin_splitting_coefficient_α_eV_Å": 0, "conduction_spin_splitting_meV": 0, "conduction_spin_splitting_coefficient_α_eV_Å": 0}, "ground_state": {"method": "r²SCAN", "program": "dft", "energy_above_hull_meV_per_atom": 0, "magnetic_order": "none"}, "notes_on_the_results": {"notes": ["Without the coupling, neither edge is a threefold level that lies clear of the other bands, so no split-off energy is given."]}, "run_times": {"this_property": ["r²SCAN+SOC single point with band energies (41 atoms, 36 k-points, with a search for the band edges over many further k-points): 40 s on 16 vCPUs (AMD EPYC)."]}}